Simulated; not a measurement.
{"series": "Knocking atoms off fluorinated monoclinic ZrO₂(-111), with 18.0 F per nm², along the normal", "what_changes": "the kicked atoms", "about": "These values are gathered from the members' own records, and the series may have further members that aren't given here. A pair of members is compared in the methods that have both. The methods disagree on it if two put it in opposite orders, each by more than any stated margin, and it's otherwise too close to tell if one is within that margin. Signs are counted likewise. A percentage is null where the mean size is within the margin. Agreement between methods doesn't show that they're right.", "quantities": [{"quantity": "the least kick that takes it off, in eV", "methods_and_checks": ["Molecular dynamics in r²SCAN in VASP, on few k-points, with each threshold found to within 3%. Where surfaces are compared, each has one site, chosen for its few bonds to the host, and beside a foreign atom if any is. It needn't be the easiest site. A group's atoms all get the same velocity, and the threshold for a recoil of just one of them could be quite different. A sample was searched again in other functionals. Three thresholds in r²SCAN were checked against electron-beam damage. A threshold's largest part is the energy to free an atom, which was checked by 24 elements' cohesive energies, without zero-point or spin–orbit terms. In r²SCAN those are a mean of 0.36 eV (6%) off, and the differences between elements 0.51 eV (25%), of which 94% have the right sign. The three thresholds meet the marks that were set beforehand, and those differences miss theirs, of 20%. Neither check has a surface of this sort, so it's unchecked."], "members": [{"member": "F from atom 123, with 2 bonds to Zr", "r²SCAN": 7.73}, {"member": "F from atom 129, with 1 bond to Zr", "r²SCAN": 7.08}, {"member": "O from atom 108, with 3 bonds to Zr", "r²SCAN": 10.8}, {"member": "O from atom 90, with 4 bonds to Zr", "note": "It probably has to squeeze past another atom. Its own record lists doubts.", "r²SCAN": 18.6}, {"member": "ZrF from atom 102, with 7 bonds to F, O and Zr", "note": "ZrF₂O leaves. After a weaker kick it comes back while moving fast sideways, and might then bounce off. Its own record lists doubts.", "r²SCAN": 17.0}, {"member": "ZrF from atom 105, with 8 bonds to F and O", "note": "ZrF₃O leaves. Its own record lists doubts.", "r²SCAN": 17.3}, {"member": "ZrF from atom 111, with 7 bonds to F and O", "note": "ZrF₃ leaves. Its own record lists doubts.", "r²SCAN": 15.0}, {"member": "ZrF from atom 96, with 8 bonds to F, O and Zr", "note": "ZrF₂O leaves. It probably has to squeeze past another atom. Its own record lists doubts.", "r²SCAN": 24.2}, {"member": "ZrF₅ from atom 111, with 10 bonds to O and Zr", "note": "ZrF₄ leaves. After a weaker kick it comes back while moving fast sideways, and might then bounce off. Its own record lists doubts.", "r²SCAN": 10.4}]}, {"quantity": "the frozen removal energy, in eV", "methods_and_checks": ["In VASP, on few k-points. The energy to take the kicked atoms far away with every atom frozen, theirs and the slab's, as single points on the r²SCAN structure. The slab and the free atoms are each neutral, and each the lowest that a few starting spins led to. The other methods start from r²SCAN's electronic states, and only rVV10 has long-range dispersion. Nothing relaxes, so it's more than a desorption energy. It can't be measured."], "members": [{"member": "F from atom 123, with 2 bonds to Zr", "r²SCAN": 6.88, "r²SCAN+rVV10": 6.97, "PBEsol": 7.14, "RPBE": 6.37, "HSE06": 6.67}, {"member": "F from atom 129, with 1 bond to Zr", "r²SCAN": 6.61, "r²SCAN+rVV10": 6.68, "PBEsol": 6.95, "RPBE": 6.31, "HSE06": 6.37}, {"member": "O from atom 108, with 3 bonds to Zr", "r²SCAN": 9.5, "r²SCAN+rVV10": 9.62, "PBEsol": 9.85, "RPBE": 8.74, "HSE06": 9.22}, {"member": "O from atom 90, with 4 bonds to Zr", "note": "Its own record lists doubts.", "r²SCAN": 9.23, "r²SCAN+rVV10": 9.37, "PBEsol": 9.48, "RPBE": 8.33, "HSE06": 8.9}, {"member": "ZrF from atom 102, with 7 bonds to F, O and Zr", "note": "Its own record lists doubts.", "r²SCAN": 18.63, "r²SCAN+rVV10": 19.08, "PBEsol": 18.9, "RPBE": 16.36, "HSE06": 18.6}, {"member": "ZrF from atom 105, with 8 bonds to F and O", "note": "Its own record lists doubts.", "r²SCAN": 20.0, "r²SCAN+rVV10": 20.43, "PBEsol": 19.52, "RPBE": 17.3, "HSE06": 20.47}, {"member": "ZrF from atom 111, with 7 bonds to F and O", "note": "Its own record lists doubts.", "r²SCAN": 19.89, "r²SCAN+rVV10": 20.28, "PBEsol": 19.7, "RPBE": 17.54, "HSE06": 19.88}, {"member": "ZrF from atom 96, with 8 bonds to F, O and Zr", "note": "Its own record lists doubts.", "r²SCAN": 18.94, "r²SCAN+rVV10": 19.42, "PBEsol": 19.23, "RPBE": 16.62, "HSE06": 18.91}, {"member": "ZrF₅ from atom 111, with 10 bonds to O and Zr", "note": "Its own record lists doubts.", "r²SCAN": 17.68, "r²SCAN+rVV10": 18.41, "PBEsol": 16.86, "RPBE": 13.73, "HSE06": 17.54}], "agreement": {"margin": 0.1, "all methods": {"on_each_member's_sign": {"agree": 9, "disagree": 0}, "on_each_pair's_order": {"agree": 34, "disagree": 1, "too_close_to_tell": 1}}, "r²SCAN+rVV10 against r²SCAN": {"on_each_member's_sign": {"agree": 9, "disagree": 0}, "on_each_pair's_order": {"agree": 36, "disagree": 0}, "mean_difference": 0.322, "mean_absolute_difference_as_percent_of_the_mean_size": 2.3, "mean_absolute_difference_in_changes_between_members_as_percent_of_their_mean_size": 3.9}, "PBEsol against r²SCAN": {"on_each_member's_sign": {"agree": 9, "disagree": 0}, "on_each_pair's_order": {"agree": 35, "disagree": 1}, "mean_difference": 0.03, "mean_absolute_difference_as_percent_of_the_mean_size": 2.6, "mean_absolute_difference_in_changes_between_members_as_percent_of_their_mean_size": 6.7}, "RPBE against r²SCAN": {"on_each_member's_sign": {"agree": 9, "disagree": 0}, "on_each_pair's_order": {"agree": 34, "disagree": 1, "too_close_to_tell": 1}, "mean_difference": -1.78, "mean_absolute_difference_as_percent_of_the_mean_size": 12.6, "mean_absolute_difference_in_changes_between_members_as_percent_of_their_mean_size": 21.3}, "HSE06 against r²SCAN": {"on_each_member's_sign": {"agree": 9, "disagree": 0}, "on_each_pair's_order": {"agree": 36, "disagree": 0}, "mean_difference": -0.0889, "mean_absolute_difference_as_percent_of_the_mean_size": 1.4, "mean_absolute_difference_in_changes_between_members_as_percent_of_their_mean_size": 3.8}}}]}